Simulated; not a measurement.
{"formula": "Cs2Bi2Ga2O7", "space_group": "P-3m1", "property": "refractive index and optical absorption", "method": {"name": "r²SCAN by independent particles, moved to HSE06's gap, without excitons, local fields, phonons or spin–orbit coupling", "program": "dft", "known_error": "In our tests on 54 crystals with direct gaps over 1.2 eV, it missed the refractive index measured below the gap by 3% on average, while Abbe numbers were about a quarter too high, and absorption near the edge was often only half the measured."}, "notes": ["If p, d or f levels of Bi form a band edge, spin–orbit coupling mixes them, which can brighten a weak or forbidden transition, though not one that parity forbids, and can shrink the spread between polarisations."], "caution": "Some of these results are doubtful; see the notes after them.", "values": {"refractive_index_at_long_wavelengths": 1.83, "electronic_permittivity": 3.33, "refractive_index_at_589_nm": 1.87, "refractive_index_at_589_nm_by_polarisation": {"across c": 1.88, "along c": 1.84}, "birefringence_at_long_wavelengths": 0.038, "birefringence_at_589_nm": 0.046, "abbe_number": 26, "onset_of_direct_absorption_at_1_per_μm_eV": 4.72, "onset_above_band_gap_eV": 0.08, "onset_of_direct_absorption_at_10_per_μm_eV": 4.87, "direct_absorption_at_589_nm_per_μm": 0, "efficiency_of_an_ideal_solar_cell_0.5_μm_thick_by_direct_absorption_percent": 0.0}, "structure": {"cell": {"a": 5.914, "c": 9.011}, "sites": [["Cs", "2d", "1/3", "2/3", 0.408], ["Bi", "2d", "1/3", "2/3", 0.8554], ["Ga", "2c", 0, 0, 0.2005], ["O", "1a", 0, 0, 0], ["O", "6i", 0.1682, 0.8318, 0.7248]], "relaxed_in": "r²SCAN", "starting_structure": "a calculated one, made by putting other elements into a structure from the Materials Project or the Crystallography Open Database and relaxing it with the learned potential PET-OMat"}, "ground_state": {"method": "r²SCAN", "program": "dft", "energy_above_hull_meV_per_atom": 0, "magnetic_order": "none"}, "notes_on_the_results": {"notes": ["Every transition is moved up by 0.85 eV, which makes the least direct gap 4.72 eV, as in HSE06. The band gap in HSE06 is 4.64 eV, and without phonons nothing is absorbed between the two.", "The transition across r²SCAN's least direct gap, at K, is weak: its Kane energy 2|p|²/m is 0.90 eV, as a mean over polarisations (1.3 across c and 0.00 along c). That is summed over the 2 transitions within about 0.03 eV of the lowest. The first transition at that point whose mean Kane energy is 1 eV or more lies 1.31 eV higher.", "Some polarisation reaches 1 per μm at 4.72 eV, and at 5.07 eV all of them do, a spread of 0.35 eV. By axis, it is first reached at 4.72 eV across c and 5.07 eV along c.", "Up to 12 eV, the mean ε₂, smoothed by 0.1 eV, has 5 peaks, of which the lowest in energy and the most prominent are 3.2 at 5.2 eV, 3.5 at 5.9 eV, 3.5 at 7.3 eV and 2.7 at 9.8 eV.", "Spin–orbit coupling, which is left out, narrows the least direct gap by 0.07 eV, and may move the onsets by as much.", "The onsets share the error of HSE06's gap. In our tests on crystals other than halides to which it gave 4 to 6 eV, HSE06 missed 14 measured band gaps by 0.4 eV on average, nearly always too narrow, and 28 edges of absorption by as much, either way.", "The remaining notes are on the crystal's structure and ground state.", "Without spin–orbit coupling, a wide gap in r²SCAN of an oxide of Bi is typically within about 10% of the measured edge of absorption."]}, "run_times": {"this_property": ["HSE06 single point with band energies (13 atoms, 36 k-points, bands at 5 k-points): 41 s on 16 vCPUs (Intel Xeon).", "r²SCAN single point with independent-particle optics (13 atoms, 75 k-points, 111 bands, k·p interpolation between the k-points): 36 s on 4 vCPUs (Intel Xeon).", "r²SCAN single point with independent-particle optics (13 atoms, 75 k-points, 1 k-point for the optics, 28 empty bands): 21 s on 4 vCPUs (Intel Xeon).", "Together these used 15 vCPU-minutes."]}}